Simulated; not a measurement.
{"material": "amorphous Al₀.₉Sc₀.₁O₁.₅ on Ge", "family": "amorphous insulators on silicon, germanium and other cubic channels", "design": {"channel": "Ge", "host": "Al", "guest": "Sc", "share": 0.1, "nitrogen": 0}, "what": "one cell of amorphous Al₀.₉Sc₀.₁O₁.₅", "formula": "Al45Sc5O75", "method": "Quenched from the melt with the learned potential PET-MAD, which also gave the vibrations, and relaxed with its cell in r²SCAN (our DFT code). The gap with vibrations is from one snapshot, so its difference from the gap at rest is noisy. A gap is at Γ. It passes over one filled level for every 20 anions, and up to as many empty ones that are spread over fewer than ten atoms. Our DFT code is version 0.2.0, and VASP is version 6.6.1, in our patched build r10. PET-MAD gives forces in two ways, as the gradient of its energy and by a quicker direct prediction, which needn't agree with it. This cell was quenched with the gradient, and the glasses in the method's own check against measurements with the direct forces. The optical permittivity is from r²SCAN in VASP.", "check_against_measurements": {"summary": "This method failed its check, against internal photoemission from one group on 12 channels and photoemission from seven groups on silicon. Between channels, a change in the insulator's conduction edge over the channel's valence edge was 0.68 eV off (root mean square), where 0.5 was allowed and predicting no change gives 0.70. A change of insulator was 0.69 eV off for electrons, against 0.64, and 0.87 for holes, against 0.92. Without silica, both were about twice as far off as predicting no change. Against internal photoemission, the conduction edges of insulators other than silica lay 0.5 eV too low on silicon, on average, and 0.5 eV too high on germanium. Barriers for holes were 0.7 eV too high on average, and Al₂O₃'s and HfO₂'s on silicon 0.9 to 2.3 eV too high. Nine of the alloy channels weren't compared, SiGe among them. The channel's gap, which the barrier for electrons subtracts, is unchecked, as are the density, the permittivity and the bonds.", "properties": {}}, "caveats": ["By our own rule, a cell is partly crystallised if its cations' strongest Bragg peak is over half a perfect crystal's. Glassy ones have 0.15 to 0.4 of it, and some lie between.", "The hybrid's gaps of these glasses can miss those of real films by about 2 eV either way. Silica's is 9.9 eV against a measured 8.9 (Afanas'ev and Stesmans, 2000)."], "quench_ps": 13.8, "partly_crystallised": false, "density_g_cm3": 3.042, "optical_permittivity_zz": 2.811, "gap_ev": {"r2scan": 4.427, "hse06": 5.579, "dielectric_dependent_pbe0": 7.389, "dielectric_dependent_pbe0_with_vibrations": 7.128}, "cations": {"Al": {"anions_around": 4.511, "median_bond_angstrom": 1.806}, "Sc": {"anions_around": 6.0, "median_bond_angstrom": 2.119}}, "largest_force_left_ev_angstrom": 0.031, "structure_from_learned_potential": {"lattice_angstrom": [[11.335, 0.0, 0.0], [0.0, 11.335, 0.0], [0.0, 0.0, 11.335]], "sites_fractional": [["O", 0.7932, 0.4729, 0.5026], ["O", 0.2308, 0.4524, 0.9403], ["Sc", 0.8424, 0.1161, 0.933], ["O", 0.9893, 0.299, 0.1225], ["Al", 0.8958, 0.3786, 0.6072], ["O", 0.1807, 0.4622, 0.383], ["O", 0.8305, 0.1244, 0.1017], ["Al", 0.8892, 0.3743, 0.0337], ["Al", 0.8036, 0.6922, 0.1958], ["O", 0.9483, 0.6614, 0.1466], ["O", 0.8358, 0.4519, 0.739], ["O", 0.5639, 0.0472, 0.6661], ["Al", 0.07, 0.3916, 0.2919], ["Al", 0.1319, 0.3733, 0.0345], ["O", 0.754, 0.792, 0.5304], ["Al", 0.7267, 0.3783, 0.8289], ["O", 0.1933, 0.2262, 0.006], ["Sc", 0.767, 0.9216, 0.3971], ["O", 0.7232, 0.6776, 0.0619], ["Al", 0.9112, 0.7845, 0.5392], ["O", 0.8925, 0.6658, 0.8942], ["O", 0.9514, 0.6919, 0.4037], ["O", 0.6634, 0.8102, 0.8593], ["Al", 0.0257, 0.7378, 0.2688], ["O", 0.4038, 0.2597, 0.6526], ["O", 0.8795, 0.2466, 0.5204], ["Al", 0.4485, 0.5624, 0.6684], ["O", 0.4286, 0.9723, 0.2848], ["O", 0.2438, 0.9871, 0.8952], ["O", 0.6354, 0.2969, 0.5157], ["O", 0.504, 0.7314, 0.2533], ["Al", 0.4503, 0.7447, 0.1026], ["Al", 0.2219, 0.5261, 0.8077], ["O", 0.5298, 0.703, 0.68], ["O", 0.6856, 0.0743, 0.4555], ["O", 0.4226, 0.8747, 0.8425], ["Al", 0.3235, 0.2036, 0.1038], ["Al", 0.4739, 0.3719, 0.23], ["O", 0.0174, 0.4537, 0.5391], ["O", 0.1836, 0.2409, 0.539], ["Al", 0.7738, 0.4312, 0.2753], ["O", 0.2438, 0.7722, 0.6961], ["Al", 0.7456, 0.2173, 0.4417], ["Sc", 0.3981, 0.5097, 0.9983], ["O", 0.6462, 0.4812, 0.9056], ["O", 0.1334, 0.7055, 0.9964], ["Al", 0.7829, 0.7587, 0.9456], ["O", 0.5436, 0.5083, 0.1372], ["Al", 0.9199, 0.196, 0.2215], ["O", 0.3747, 0.5644, 0.8056], ["Al", 0.1803, 0.5014, 0.5321], ["O", 0.4052, 0.4935, 0.3064], ["Al", 0.6096, 0.7406, 0.5435], ["Al", 0.8331, 0.9737, 0.1616], ["O", 0.8159, 0.1004, 0.7453], ["O", 0.5333, 0.9019, 0.0555], ["O", 0.5572, 0.4606, 0.6333], ["O", 0.7759, 0.438, 0.1147], ["O", 0.9669, 0.0444, 0.2366], ["O", 0.0348, 0.244, 0.3358], ["O", 0.6595, 0.0727, 0.9078], ["Al", 0.3767, 0.9507, 0.9847], ["Al", 0.1523, 0.2992, 0.682], ["O", 0.7931, 0.2659, 0.2985], ["O", 0.1074, 0.8609, 0.2035], ["O", 0.3262, 0.8424, 0.0864], ["Al", 0.3322, 0.089, 0.3377], ["Al", 0.6656, 0.5306, 0.0476], ["O", 0.0247, 0.0876, 0.5887], ["O", 0.013, 0.1019, 0.8652], ["O", 0.3928, 0.3479, 0.0924], ["Al", 0.1674, 0.124, 0.8896], ["Sc", 0.1123, 0.9523, 0.5357], ["O", 0.9326, 0.9173, 0.4523], ["Al", 0.923, 0.5788, 0.7658], ["Al", 0.2843, 0.7142, 0.5498], ["Al", 0.5543, 0.5792, 0.296], ["O", 0.1641, 0.6619, 0.2557], ["O", 0.9229, 0.6534, 0.6326], ["O", 0.1407, 0.6547, 0.5403], ["O", 0.5533, 0.8728, 0.4688], ["Sc", 0.5376, 0.056, 0.1787], ["O", 0.4966, 0.6741, 0.9696], ["O", 0.3425, 0.5726, 0.5579], ["Al", 0.0083, 0.6253, 0.005], ["Al", 0.9611, 0.1365, 0.7191], ["O", 0.237, 0.1124, 0.2057], ["Al", 0.6353, 0.4605, 0.4902], ["Al", 0.5429, 0.3048, 0.6416], ["O", 0.1854, 0.025, 0.3919], ["O", 0.4426, 0.2073, 0.2546], ["O", 0.2173, 0.1893, 0.7611], ["Al", 0.2075, 0.7468, 0.1229], ["O", 0.9983, 0.2901, 0.704], ["O", 0.7258, 0.593, 0.2802], ["O", 0.6131, 0.4185, 0.3287], ["O", 0.0022, 0.4687, 0.982], ["O", 0.8224, 0.2944, 0.9205], ["O", 0.324, 0.8033, 0.4387], ["O", 0.4144, 0.0922, 0.0408], ["O", 0.0212, 0.845, 0.6456], ["Al", 0.0369, 0.2054, 0.4851], ["Al", 0.1196, 0.0101, 0.2498], ["Al", 0.517, 0.7492, 0.8337], ["O", 0.8432, 0.8337, 0.2437], ["Al", 0.5445, 0.0309, 0.5172], ["O", 0.642, 0.2697, 0.757], ["O", 0.1705, 0.4265, 0.1747], ["O", 0.4041, 0.0972, 0.4803], ["O", 0.5801, 0.6125, 0.4575], ["O", 0.9308, 0.4659, 0.311], ["O", 0.262, 0.9987, 0.6403], ["O", 0.6937, 0.9957, 0.2345], ["Al", 0.6625, 0.113, 0.7571], ["Al", 0.3098, 0.1485, 0.6083], ["O", 0.2045, 0.4406, 0.6787], ["O", 0.8014, 0.906, 0.01], ["Al", 0.4455, 0.8369, 0.3567], ["Al", 0.648, 0.9319, 0.9588], ["Al", 0.9245, 0.5457, 0.4492], ["Al", 0.0894, 0.7122, 0.676], ["Al", 0.26, 0.5356, 0.2557], ["Al", 0.2894, 0.9087, 0.7627], ["O", 0.0822, 0.5999, 0.7855], ["O", 0.3307, 0.6223, 0.1213]]}, "structure_after_r2scan": {"lattice_angstrom": [[10.983, -0.097, 0.016], [-0.097, 11.393, -0.23], [0.016, -0.23, 11.515]], "sites_fractional": [["O", 0.7931, 0.465, 0.5053], ["O", 0.246, 0.4595, 0.9253], ["Sc", 0.8499, 0.1038, 0.923], ["O", 0.9851, 0.2991, 0.1388], ["Al", 0.9011, 0.37, 0.6063], ["O", 0.1668, 0.4706, 0.377], ["O", 0.8651, 0.1029, 0.0933], ["Al", 0.894, 0.3642, 0.0396], ["Al", 0.8043, 0.6835, 0.2036], ["O", 0.9521, 0.6547, 0.1586], ["O", 0.8401, 0.4458, 0.7401], ["O", 0.5567, 0.0465, 0.6634], ["Al", 0.065, 0.3838, 0.2747], ["Al", 0.1508, 0.3836, 0.0238], ["O", 0.7651, 0.8187, 0.515], ["Al", 0.736, 0.3718, 0.8346], ["O", 0.1924, 0.2308, 0.0032], ["Sc", 0.8069, 0.942, 0.3871], ["O", 0.7203, 0.6693, 0.0717], ["Al", 0.9189, 0.7736, 0.5339], ["O", 0.8889, 0.6491, 0.9054], ["O", 0.9333, 0.6719, 0.4054], ["O", 0.6547, 0.786, 0.8631], ["Al", 0.0192, 0.7593, 0.2959], ["O", 0.4062, 0.2694, 0.659], ["O", 0.8872, 0.2404, 0.5133], ["Al", 0.4561, 0.5788, 0.6437], ["O", 0.4185, 0.9751, 0.2878], ["O", 0.2485, 0.9939, 0.8923], ["O", 0.6326, 0.2951, 0.5138], ["O", 0.4938, 0.7363, 0.2608], ["Al", 0.4453, 0.7497, 0.1083], ["Al", 0.2324, 0.5408, 0.8006], ["O", 0.5379, 0.7157, 0.6684], ["O", 0.6933, 0.07, 0.4555], ["O", 0.426, 0.8697, 0.8495], ["Al", 0.3177, 0.1999, 0.1078], ["Al", 0.4637, 0.3733, 0.2378], ["O", 0.0172, 0.4582, 0.5455], ["O", 0.1945, 0.241, 0.5401], ["Al", 0.7645, 0.4218, 0.2719], ["O", 0.2431, 0.7853, 0.6929], ["Al", 0.7467, 0.2164, 0.4412], ["Sc", 0.4003, 0.5123, 0.0172], ["O", 0.6498, 0.4731, 0.9122], ["O", 0.1311, 0.7005, 0.0027], ["Al", 0.774, 0.7426, 0.9517], ["O", 0.5403, 0.507, 0.1428], ["Al", 0.9149, 0.1905, 0.2267], ["O", 0.3848, 0.6006, 0.7844], ["Al", 0.1768, 0.5069, 0.5283], ["O", 0.3974, 0.5016, 0.3086], ["Al", 0.6181, 0.7542, 0.5366], ["Al", 0.829, 0.9625, 0.1529], ["O", 0.8168, 0.0979, 0.7381], ["O", 0.5329, 0.9003, 0.0594], ["O", 0.5577, 0.4659, 0.6283], ["O", 0.772, 0.4255, 0.1156], ["O", 0.9414, 0.0422, 0.2768], ["O", 0.0418, 0.2414, 0.332], ["O", 0.6608, 0.0582, 0.8989], ["Al", 0.3727, 0.9484, 0.9884], ["Al", 0.1622, 0.306, 0.6795], ["O", 0.7812, 0.2576, 0.2952], ["O", 0.0943, 0.8721, 0.2001], ["O", 0.3192, 0.8457, 0.0891], ["Al", 0.3309, 0.1027, 0.3384], ["Al", 0.667, 0.5215, 0.0541], ["O", 0.0256, 0.0746, 0.5742], ["O", 0.0173, 0.0957, 0.8491], ["O", 0.3848, 0.3454, 0.1006], ["Al", 0.1714, 0.1292, 0.8825], ["Sc", 0.1364, 0.94, 0.5321], ["O", 0.9913, 0.8729, 0.4211], ["Al", 0.9227, 0.5786, 0.7678], ["Al", 0.2772, 0.7232, 0.5487], ["Al", 0.549, 0.5839, 0.3], ["O", 0.1645, 0.6847, 0.2706], ["O", 0.9138, 0.6684, 0.6514], ["O", 0.1311, 0.6594, 0.5456], ["O", 0.5388, 0.8731, 0.4724], ["Sc", 0.5352, 0.0501, 0.1815], ["O", 0.4861, 0.6706, 0.9775], ["O", 0.3413, 0.5855, 0.5407], ["Al", 0.0045, 0.6171, 0.0167], ["Al", 0.9666, 0.132, 0.7049], ["O", 0.2264, 0.1104, 0.2039], ["Al", 0.6338, 0.4594, 0.4877], ["Al", 0.5494, 0.3118, 0.6438], ["O", 0.174, 0.054, 0.398], ["O", 0.4317, 0.211, 0.2598], ["O", 0.2202, 0.1971, 0.76], ["Al", 0.1947, 0.7556, 0.1308], ["O", 0.0035, 0.2865, 0.7], ["O", 0.7197, 0.5851, 0.2797], ["O", 0.6034, 0.4142, 0.3308], ["O", 0.0083, 0.4597, 0.9859], ["O", 0.8268, 0.2834, 0.9243], ["O", 0.2969, 0.8269, 0.4469], ["O", 0.4149, 0.0905, 0.0467], ["O", 0.0213, 0.8546, 0.6389], ["Al", 0.0606, 0.1818, 0.4694], ["Al", 0.1069, 0.0161, 0.2586], ["Al", 0.4981, 0.7269, 0.8316], ["O", 0.8403, 0.8304, 0.2432], ["Al", 0.5469, 0.0294, 0.5154], ["O", 0.6458, 0.268, 0.7561], ["O", 0.1691, 0.4395, 0.1673], ["O", 0.4089, 0.1034, 0.4782], ["O", 0.5838, 0.6158, 0.4597], ["O", 0.9229, 0.4519, 0.3077], ["O", 0.2777, 0.0049, 0.6439], ["O", 0.6964, 0.9999, 0.2324], ["Al", 0.6601, 0.1106, 0.7552], ["Al", 0.3197, 0.1525, 0.6097], ["O", 0.2151, 0.4499, 0.6726], ["O", 0.795, 0.8926, 0.0081], ["Al", 0.4288, 0.844, 0.3616], ["Al", 0.6395, 0.9188, 0.9478], ["Al", 0.9248, 0.5277, 0.4425], ["Al", 0.082, 0.7226, 0.6826], ["Al", 0.2502, 0.5499, 0.2603], ["Al", 0.3018, 0.9175, 0.762], ["O", 0.0868, 0.6075, 0.7835], ["O", 0.3245, 0.627, 0.1304]]}, "run_times": ["r²SCAN and HSE06 on the channel's crystal in our DFT code (8 atoms): 44 s on 16 vCPUs (Intel Xeon).", "melt and quench of the insulator on the channel with PET-MAD, 10 runs (254 atoms): 1,307 to 1,928 s each on 16 vCPUs (AMD EPYC).", "r²SCAN relaxation of the stack in our DFT code, 10 runs (254 atoms): 185 to 404 s each on 16 vCPUs (AMD EPYC, Intel Xeon).", "melt, quench and vibrations of the glass with PET-MAD, on its energy's gradient, 6 runs (125 atoms): 2,994 to 4,761 s each on 4 vCPUs (AMD EPYC, Intel Xeon).", "r²SCAN relaxation of the glass in our DFT code, 6 runs (125 atoms): 98 to 219 s each on 16 vCPUs (AMD EPYC).", "levels of the glass in our DFT code, once with HSE06 and twice with dielectric-dependent PBE0, 6 runs (125 atoms): 138 to 210 s each on 16 vCPUs (AMD EPYC)."]}